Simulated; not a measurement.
{"formula": "HfZn2", "space_group": "Fd-3m", "property": "sound speeds, the Debye temperature, and rough estimates of the thermal conductivity", "method": {"name": "Christoffel's equation for sound, starting from the crystal as relaxed in vdW-DF-cx", "program": "VASP 6.6.1", "run_in": "vdW-DF-cx", "by_quantity": ["Debye temperature, longitudinal speed of sound, transverse speed of sound: vdW-DF-cx, from the elastic constants"], "in_general": "The elastic constants, from strained cells in the ground state's own method, give the speeds and the Debye temperature. Cahill's model gives the conductivity of a glass, and Slack's formula a rough one for the crystal, with no scattering calculated and the anharmonicity guessed from Poisson's ratio. In our test on 51 measured crystals, with r²SCAN's elastic constants, Slack's was typically off by a factor of 2.6, either way. The ground state's own program gives the stresses. Our own scripts fit the elastic constants to them, and apply the published formulas."}, "structure": {"origin_choice": 2, "cell": {"a": 7.242}, "sites": [["Hf", "8a", 0.125, 0.125, 0.125], ["Zn", "16d", 0.5, 0.5, 0.5]], "relaxed_in": "vdW-DF-cx", "starting_structure": "a measured one from the Crystallography Open Database"}, "values": {"longitudinal_sound_speed_of_a_polycrystal_in_km/s": 4.41, "shear_sound_speed_of_a_polycrystal_in_km/s": 2.44, "Debye_mean_of_the_sound_speeds_in_km/s": 2.72, "highest_sound_speed_in_any_direction_in_km/s": 4.43, "lowest_sound_speed_in_any_direction_in_km/s": 2.4, "acoustic_impedance_of_a_polycrystal_in_MRayl": 47.7, "Debye_temperature_from_the_elastic_constants_in_K": 322, "least_lattice_thermal_conductivity_at_300_K_by_Cahill's_model_in_W/(m_K)": 0.76, "lattice_thermal_conductivity_at_300_K_by_Slack's_formula_in_W/(m_K)": null}, "notes_on_the_results": {"notes": ["Sound, from the elastic constants by VASP's vdW-DF-cx: in a polycrystal 4.41 km/s lengthwise and 2.44 in shear, from a bulk modulus of 125 GPa, a shear modulus of 64.4 GPa and a density of 10.82 g/cm³. Its acoustic impedance is 47.7 MRayl.", "The three waves' speeds in km/s are 4.38, 2.47 and 2.47 along a. Over all directions they range from 2.40 to 4.43.", "Debye temperature: 322 K, from a mean speed of 2.72 km/s, which is over the single crystal's directions and weights the slowest waves most.", "Cahill's model gives 0.76 W/(m K) at 300 K for the conductivity that its lattice would have as a glass, which is roughly the least that it could have.", "In vdW-DF-cx it is a metal, whose electrons carry and scatter heat, so Slack's estimate is left out."]}, "run_times": {"this_calculation": ["The learned potential PET-OMat, finite-difference Hessian to precondition DFT's relaxation, 3 runs (6 atoms): 1 to 9 s each on 4 vCPUs (AMD EPYC), summing to 18 s.", "VASP, vdW-DF-cx relaxation in a fixed cell for the elastic constants, 3 runs (6 atoms, 13×13×13 k-mesh, spin-polarised): from 1.7 min (1 step) to 11 min (3 steps) on 16 vCPUs, summing to 20 min.", "Together these used 5.3 vCPU-hours."]}}